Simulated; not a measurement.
{"conductor": "Mo (bcc)", "grain_boundary": "asymmetric 52.2° boundary (3 -4 0)/(2 -11 10) (Σ75)", "guest": "F", "series": ["One F atom in each repeat of the asymmetric 52.2° boundary (3 -4 0)/(2 -11 10) (Σ75) of Mo (bcc)"], "method_of_the_energies": "Plane-wave PAW DFT in our DFT code, at 0 K, without vibrations or spin–orbit coupling. The periodic cell has 296 atoms, and two boundaries about 16 Å apart, which an inversion makes alike. r²SCAN relaxed its atoms (to 0.015 eV/Å, on a coarser mesh, and without the program's test for saddles) and its third vector. The energies are single points on a mesh of 14 k-points in the whole zone, in a single layer along the normal, with a Gaussian smearing of 0.15 eV extrapolated to none, and with the search for lower electronic states on. Those in PBEsol and RPBE are on r²SCAN's structures, scaled evenly to each method's own bulk volume. The plane waves fade out smoothly around 570 eV in r²SCAN, 510 eV in PBEsol and 510 eV in RPBE. The segregation energy is the cost of moving the guest to the boundary from the perfect crystal, so a negative one favours the boundary. In the perfect crystal the guest has the lowest of 3 forms that r²SCAN relaxed, in holes that a learned potential proposed or in an atom's place. That cell is fixed, and has 144 sites and 64 k-points. Any of the host's atoms that are gained or lost count at the bulk's energy. The clean boundary has the same cutoffs and k-points.", "method_of_the_resistance": "Landauer transmission at zero bias between two semi-infinite perfect crystals, from plane-wave PAW DFT in our DFT code, in r²SCAN, PBEsol and LAK (the meta-GGA of Lebeda, Aschebrock and Kümmel), all on one structure. The junction's potential comes from a slab of 437 atoms, with about 15 Å or more of each crystal, k-points that span 38 Å or more, a Gaussian smearing of 0.1 eV and no search for lower electronic states. Each crystal's potential comes from a bulk run of its own. The plane waves fade out smoothly around 570 eV in r²SCAN, 510 eV in PBEsol and 570 eV in LAK. The conductance per area, G, is averaged over the electrons' energies at 300 K, with the atoms at rest, and is summed over 32 inequivalent k-points in r²SCAN, on a fixed mesh of 10×6. With G₁ and G₂ the perfect crystals' ballistic conductances, the specific resistance is 1/G − (1/G₁ + 1/G₂)/2, a formula that takes the arriving electrons' directions to be randomised. 1 fΩ m² is 10⁻¹⁵ Ω m². The junction is one boundary of the periodic cell, cut midway to the next on each side, and not relaxed again. The program's second, refined self-consistent run was left out.", "structure_found_by": "The clean boundary is the lowest that r²SCAN relaxed after a search on learned potentials. The learned potential PET-MAD relaxed one F atom in each of 250 of the boundary's holes, which gave 129 unlike sites that lie within 4 Å of its plane and beside a disturbed atom. This series takes that potential's three lowest, and others spread evenly over its ranks. This one was number 67 from the lowest, and r²SCAN relaxed it, with no annealing. The guests repeat with the cell.", "tests": "For three lone O and C atoms at such boundaries in Ru and Cu, finer meshes at the boundary changed the segregation energy by at most 0.025 eV (2.5%). A finer sum over k-points, with 15 Å of each crystal in place of 11, changed the added resistance by at most 3% of itself. Thicker grains weren't tested with a guest. Without one, grains about 1.7 times as thick changed the resistance by 7% in MoSi2, by 4% in Cu and by under 2% in seven other conductors. On 15 ordered grain boundaries in 11 conductors, 25 Å of each crystal in the slab changed the resistance by at most 0.5%. As a second code, SIESTA with TBtrans repeated 21 of our smaller general boundaries and faults in PBEsol, on the same structures and by the same formula. Of those, 9 had guests, and all were drawn at random. Our DFT code's whole resistance differed from SIESTA's by a median 0.9%, and by at most 19%.", "lab_check": "We found no usable measurement of what a known amount of an impurity adds to a boundary's resistance. On elemental metals' clean boundaries this method missed its lab check, as in earlier studies, since real polycrystals resisted up to several times as much. These energies haven't been compared with measurements.", "geometry": {"chosen": "At random, from the boundaries with unlike planes on the two sides that fit a small periodic cell, are turned by over 15° and lie over 10° from a symmetric one, leaving out those near Σ3 to Σ11. It stands for a general boundary, but isn't a draw from a real film's.", "lower grain": {"plane": "(3 -4 0)", "along_x": "[0 0 -1]"}, "upper grain": {"plane": "(2 -11 10)", "along_x": "[-1 -2 -2]"}, "disorientation_deg": 52.2, "that_smallest_equivalent_rotation's_axis_from_the_boundary's_normal_deg": 90, "sigma": 75, "largest_strain_of_either_grain_in_the_plane_percent": 0.0, "r²SCAN_lattice_constants_A": [3.151, 3.151, 3.151]}, "guests_per_nm2": 0.67, "segregation_energy_eV": {"r²SCAN": -1.14, "PBEsol": -0.97, "RPBE": -0.81}, "resistance": {"r²SCAN": {"specific_resistance_fOhm_m2": 1.02, "conductance_per_fOhm_m2": 0.536, "perfect_crystal's_ballistic_conductance_per_fOhm_m2": {"lower grain": 1.19, "upper grain": 1.17}, "percent_of_channels_reflected": {"lower grain": 54.8, "upper grain": 54.1}, "percent_that_must_reflect_for_want_of_a_channel_at_the_same_wavevector_of_this_cell": {"lower grain": 6.0, "upper grain": 4.0}, "change_in_the_resistance_on_every_other_k_point_percent": -0.1}, "PBEsol": {"specific_resistance_fOhm_m2": 0.966, "conductance_per_fOhm_m2": 0.5593, "perfect_crystal's_ballistic_conductance_per_fOhm_m2": {"lower grain": 1.22, "upper grain": 1.21}, "percent_of_channels_reflected": {"lower grain": 54.3, "upper grain": 53.7}, "percent_that_must_reflect_for_want_of_a_channel_at_the_same_wavevector_of_this_cell": {"lower grain": 5.0, "upper grain": 4.0}, "change_in_the_resistance_on_every_other_k_point_percent": 0.3}, "LAK": {"specific_resistance_fOhm_m2": 1.08, "conductance_per_fOhm_m2": 0.5094, "perfect_crystal's_ballistic_conductance_per_fOhm_m2": {"lower grain": 1.15, "upper grain": 1.13}, "percent_of_channels_reflected": {"lower grain": 55.5, "upper grain": 54.8}, "percent_that_must_reflect_for_want_of_a_channel_at_the_same_wavevector_of_this_cell": {"lower grain": 6.0, "upper grain": 4.0}, "change_in_the_resistance_on_every_other_k_point_percent": -0.2}}, "its_range_across_methods_as_percent_of_their_mean": 11.5, "resistivity_that_one_such_boundary_across_a_line_every_10_nm_would_add_uOhm_cm": {"r²SCAN": 10.2, "PBEsol": 9.66, "LAK": 10.8}, "the_clean_boundary": {"r²SCAN_energy_J_m2": 2.03, "specific_resistance_fOhm_m2": {"r²SCAN": 0.945, "PBEsol": 0.906, "LAK": 0.999}}, "added_resistance": {"fOhm_m2": {"r²SCAN": 0.072, "PBEsol": 0.059, "LAK": 0.084}, "as_percent_of_the_clean": {"r²SCAN": 7.6, "PBEsol": 6.6, "LAK": 8.4}, "agreement": "Every method has the resistance rise.", "fOhm_m2_on_every_other_k_point": {"r²SCAN": 0.074, "PBEsol": 0.063, "LAK": 0.084}}, "the_boundary": {"about": "In r²SCAN, against the perfect crystal with as many atoms. An atom is disturbed if its dozen or so nearest neighbours lie, as a root mean square, over 0.27 Å from their places on either side. Those counts, the distances and the holes are of the host's atoms alone. A guest's neighbours reach to 1.25 times its shortest bond to another element, allowing for the atoms' sizes.", "guests": [{"height_over_the_boundary's_plane_A": 0.7, "neighbours_A": [["Mo", 2.11], ["Mo", 2.15], ["Mo", 2.19], ["Mo", 2.19], ["Mo", 2.31], ["Mo", 2.38]], "Voronoi_volume_A3": 11.0, "Bader_charge_e": -0.83}], "the_guest_in_the_bulk": {"sort": "in an atom's place", "neighbours_A": [["Mo", 2.16], ["Mo", 2.32], ["Mo", 2.32], ["Mo", 2.33], ["Mo", 2.34]], "Voronoi_volume_A3": 14.8, "Bader_charge_e": -0.79}, "farthest_that_a_host_atom_moved_A": 0.3, "with_the_guests": {"repeat's_area_A2": 148.9, "excess_volume_A3_per_A2": 0.27, "disturbed_atoms_per_nm2": 31.6, "thickness_of_their_layer_A": 5.3, "change_in_pairs_within_3.8_A_per_nm2": {"Mo–Mo": -8.1}, "shortest_distances_A": {"Mo–Mo": {"here": 2.39, "in_the_bulk": 2.73}}, "roomiest_hole's_distance_to_its_atoms_A": {"here": 2.24, "in_the_bulk": 1.76}}, "clean": {"repeat's_area_A2": 148.9, "excess_volume_A3_per_A2": 0.23, "disturbed_atoms_per_nm2": 31.6, "thickness_of_their_layer_A": 5.2, "change_in_pairs_within_3.8_A_per_nm2": {"Mo–Mo": -7.4}, "shortest_distances_A": {"Mo–Mo": {"here": 2.39, "in_the_bulk": 2.73}}, "roomiest_hole's_distance_to_its_atoms_A": {"here": 2.23, "in_the_bulk": 1.76}}}, "structure": {"repeat_in_the_plane_A": [[9.4523, 0.0, 0.0], [-3.1508, 15.7539, 0.0]], "lower_crystal": {"fills_the_heights_below_A": -0.158, "vectors_A": [[-3.1508, 0.0, 0.0], [0.0, -15.7539, 0.0], [1.5754, -2.2055, 0.3151]], "atoms_A": [["Mo", 4.726, 7.877, 0.0]]}, "atoms_between_A": [["Mo", 4.726, 7.879, -0.006], ["Mo", -1.575, 7.877, 0.0], ["Mo", 1.575, 7.875, 0.006], ["Mo", 6.327, 5.672, 0.299], ["Mo", 3.178, 5.675, 0.303], ["Mo", 0.029, 5.672, 0.31], ["Mo", 1.613, 3.467, 0.609], ["Mo", 4.76, 3.465, 0.612], ["Mo", 7.913, 3.469, 0.614], ["Mo", 3.168, 1.253, 0.928], ["Mo", 6.31, 1.254, 0.931], ["Mo", 0.014, 1.252, 0.933], ["Mo", -1.593, 14.805, 1.269], ["Mo", 4.698, 14.804, 1.272], ["Mo", 1.556, 14.808, 1.284], ["Mo", 6.256, 12.616, 1.585], ["Mo", -0.04, 12.619, 1.592], ["Mo", 3.104, 12.613, 1.603], ["Mo", -1.619, 10.398, 1.89], ["Mo", 4.683, 10.405, 1.906], ["Mo", 1.539, 10.405, 1.911], ["Mo", 6.289, 8.178, 2.206], ["Mo", 0.005, 8.18, 2.208], ["Mo", 3.152, 8.186, 2.212], ["Mo", 7.92, 5.983, 2.524], ["Mo", 4.764, 5.992, 2.524], ["Mo", 1.616, 5.973, 2.536], ["Mo", 6.363, 3.81, 2.797], ["Mo", 3.209, 3.803, 2.801], ["Mo", 0.06, 3.796, 2.811], ["Mo", 7.911, 1.552, 3.09], ["Mo", 1.616, 1.559, 3.094], ["Mo", 4.758, 1.561, 3.113], ["Mo", 6.244, 15.099, 3.481], ["Mo", -0.04, 15.108, 3.517], ["Mo", 3.091, 15.114, 3.53], ["Mo", -1.653, 12.93, 3.788], ["Mo", 4.645, 12.961, 3.819], ["Mo", 1.494, 12.971, 3.84], ["Mo", -0.078, 10.752, 4.062], ["Mo", 6.216, 10.746, 4.07], ["Mo", 3.069, 10.722, 4.099], ["Mo", -1.602, 8.474, 4.348], ["Mo", 1.608, 8.459, 4.41], ["Mo", 4.705, 8.49, 4.427], ["Mo", 3.23, 6.298, 4.745], ["Mo", 6.391, 6.263, 4.779], ["Mo", 0.084, 6.245, 4.807], ["Mo", 4.865, 4.126, 5.011], ["Mo", 8.016, 4.114, 5.028], ["Mo", 1.712, 4.083, 5.049], ["Mo", 6.416, 1.909, 5.163], ["Mo", 0.112, 1.865, 5.164], ["Mo", 3.278, 1.898, 5.201], ["Mo", -1.723, 15.363, 5.698], ["Mo", 4.502, 15.36, 5.866], ["Mo", 1.375, 15.41, 6.056], ["Mo", 6.101, 13.298, 6.105], ["Mo", 2.912, 13.231, 6.126], ["Mo", -0.222, 13.229, 6.132], ["Mo", -1.78, 11.062, 6.219], ["Mo", 1.397, 11.018, 6.221], ["Mo", 4.554, 11.099, 6.226], ["Mo", -0.093, 8.79, 6.336], ["Mo", 6.273, 8.763, 6.452], ["Mo", 3.181, 8.746, 6.645], ["Mo", 4.936, 6.583, 7.129], ["Mo", 3.44, 4.489, 7.141], ["Mo", 1.779, 6.433, 7.178], ["Mo", 8.112, 6.574, 7.216], ["Mo", 1.784, 1.676, 7.223], ["Mo", 8.186, 1.896, 7.23], ["Mo", 0.273, 4.178, 7.268], ["Mo", 6.646, 4.421, 7.288], ["Mo", 5.281, 2.085, 7.289], ["Mo", 1.083, 8.812, 8.421], ["Mo", -1.614, 9.436, 8.454], ["F", 3.351, 2.843, 8.456], ["Mo", 5.218, 10.144, 8.473], ["Mo", 2.65, 11.029, 8.48], ["Mo", 4.203, 13.195, 8.517], ["Mo", -0.058, 11.652, 8.518], ["Mo", 6.769, 12.359, 8.528], ["Mo", -1.154, 14.61, 8.592], ["Mo", 1.497, 13.844, 8.594], ["Mo", 5.69, 15.39, 8.745], ["Mo", 6.197, 0.259, 8.964], ["Mo", 3.529, 0.779, 9.168], ["Mo", 0.682, 1.93, 9.432], ["Mo", 7.566, 2.72, 9.479], ["Mo", 2.163, 4.269, 9.622], ["Mo", 5.04, 3.411, 9.657], ["Mo", -0.34, 4.927, 9.685], ["Mo", 6.492, 5.611, 9.73], ["Mo", 3.934, 6.324, 9.736], ["Mo", 1.37, 7.005, 10.152], ["Mo", -1.208, 7.716, 10.235], ["Mo", 5.617, 8.417, 10.273], ["Mo", 3.059, 9.213, 10.447], ["Mo", 0.423, 10.007, 10.617], ["Mo", 7.249, 10.705, 10.666], ["Mo", 4.636, 11.445, 10.707], ["Mo", 2.007, 12.198, 10.787], ["Mo", -0.652, 12.913, 10.836], ["Mo", 6.191, 13.66, 10.885], ["Mo", 3.558, 14.377, 10.997], ["Mo", 0.894, 15.058, 11.132], ["Mo", 1.394, 0.07, 11.25], ["Mo", 8.194, 0.801, 11.366], ["Mo", 5.555, 1.53, 11.466], ["Mo", 2.915, 2.263, 11.606], ["Mo", 0.28, 3.034, 11.75], ["Mo", 7.124, 3.769, 11.847], ["Mo", 4.473, 4.509, 11.901], ["Mo", 1.866, 5.231, 12.029], ["Mo", -0.766, 5.961, 12.166], ["Mo", 6.083, 6.689, 12.234], ["Mo", 3.493, 7.433, 12.359], ["Mo", 0.875, 8.18, 12.518], ["Mo", -1.748, 8.914, 12.605], ["Mo", 5.112, 9.648, 12.703], ["Mo", 2.513, 10.394, 12.806], ["Mo", -0.13, 11.148, 12.914], ["Mo", 6.692, 11.885, 12.989], ["Mo", 4.076, 12.611, 13.072], ["Mo", 1.438, 13.33, 13.181], ["Mo", -1.208, 14.073, 13.267], ["Mo", 5.612, 14.799, 13.365], ["Mo", 2.969, 15.521, 13.477], ["Mo", 3.487, 0.502, 13.591], ["Mo", 0.844, 1.231, 13.695], ["Mo", 7.652, 1.963, 13.805], ["Mo", 5.032, 2.699, 13.908], ["Mo", 2.409, 3.435, 14.02], ["Mo", -0.216, 4.178, 14.134], ["Mo", 6.6, 4.91, 14.234], ["Mo", 3.994, 5.647, 14.334], ["Mo", 1.384, 6.387, 14.465], ["Mo", -1.243, 7.123, 14.569], ["Mo", 5.595, 7.866, 14.67], ["Mo", 2.995, 8.608, 14.783], ["Mo", 0.373, 9.353, 14.892], ["Mo", 7.195, 10.087, 14.997], ["Mo", 4.582, 10.828, 15.099], ["Mo", 1.962, 11.565, 15.2], ["Mo", -0.672, 12.298, 15.304], ["Mo", 6.149, 13.028, 15.404], ["Mo", 3.52, 13.762, 15.502], ["Mo", 0.881, 14.489, 15.604], ["Mo", -1.755, 15.216, 15.712]], "upper_crystal": {"fills_the_heights_above_A": 15.764, "vectors_A": [[-9.4523, 0.0, 0.0], [3.1508, -15.7539, 0.0], [-2.6256, 0.7352, 0.105]], "atoms_A": [["Mo", 1.396, -0.538, 15.712]]}}, "run_times": ["relaxations of the guest in the boundary's holes, on the learned potential PET-MAD (296 atoms): 825 s on 32 vCPUs (Intel Xeon).", "r²SCAN relaxation of the boundary with its guest, in our DFT code (296 atoms): 1,699 s on 32 vCPUs (AMD EPYC 9755).", "r²SCAN single points of the grains' perfect crystals, in our DFT code, 2 runs (1 atoms): 6 to 13 s each on one H200.", "r²SCAN relaxation of the clean boundary, in our DFT code (294 atoms): 18 s on one H200.", "relaxations of the guest in the perfect crystal's holes, on the learned potential PET-MAD (145 atoms): 76 s on 32 vCPUs (AMD EPYC).", "r²SCAN relaxation of the guest in the perfect crystal, in our DFT code, 3 runs (144 to 145 atoms): 24 to 29 s each on one H200.", "r²SCAN single point of the perfect supercell, in our DFT code, 2 runs (144 atoms): 13 to 64 s each on one H200.", "r²SCAN single point of the guest in the perfect crystal, in our DFT code (144 atoms): 110 s on one H200.", "PBEsol relaxation of the bulk, in our DFT code (1 atoms): 7 s on 16 vCPUs (AMD EPYC).", "PBEsol single point of the guest in the perfect crystal, in our DFT code (144 atoms): 56 s on one H200.", "PBEsol single point of the perfect supercell, in our DFT code (144 atoms): 38 s on one H200.", "RPBE relaxation of the bulk, in our DFT code (1 atoms): 9 s on 16 vCPUs (AMD EPYC).", "RPBE single point of the guest in the perfect crystal, in our DFT code (144 atoms): 60 s on one H200.", "RPBE single point of the perfect supercell, in our DFT code (144 atoms): 38 s on one H200.", "r²SCAN single point of the bicrystal with its guests, in our DFT code (296 atoms): 263 s on one H100.", "PBEsol single point of the bicrystal with its guests, in our DFT code (296 atoms): 97 s on one H100.", "PBEsol single points of the grains' perfect crystals, in our DFT code (1 atoms): 12 s on one H200.", "RPBE single point of the bicrystal with its guests, in our DFT code (296 atoms): 101 s on one H100.", "RPBE single points of the grains' perfect crystals, in our DFT code (1 atoms): 12 s on one H200.", "r²SCAN single point of the bicrystal, in our DFT code (294 atoms): 183 s on one H200.", "PBEsol single point of the bicrystal, in our DFT code (294 atoms): 83 s on one H200.", "RPBE single point of the bicrystal, in our DFT code (294 atoms): 97 s on one H100.", "r²SCAN transmission in our DFT code (437 atoms): 1,157 s on one H100.", "PBEsol transmission in our DFT code (437 atoms): 1,103 s on one H100.", "LAK transmission in our DFT code (437 atoms): 1,233 s on one H100.", "r²SCAN transmission in our DFT code (436 atoms): 541 s on one H200.", "PBEsol transmission in our DFT code (436 atoms): 451 s on one H200.", "LAK transmission in our DFT code (436 atoms): 591 s on one H200.", "r²SCAN relaxation of the boundary with its guests taken out again, in our DFT code (294 atoms): 745 s on 32 vCPUs (Intel Xeon)."]}